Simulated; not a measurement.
{"formula": "Ca2PaP3", "space_group": "C2/m", "property": "refractive index and optical absorption", "method": {"name": "r²SCAN by independent particles, moved to HSE06's gap, without excitons, local fields, phonons or spin–orbit coupling", "program": "dft", "known_error": "In our tests on 54 crystals with direct gaps over 1.2 eV, it missed the refractive index measured below the gap by 3% on average, while Abbe numbers were about a quarter too high, and absorption near the edge was often only half the measured."}, "notes": ["If p, d or f levels of Pa form a band edge, spin–orbit coupling mixes them, which can brighten a weak or forbidden transition, though not one that parity forbids, and can shrink the spread between polarisations. r²SCAN misplaces the f levels of Pa, so the transitions from or to them are unreliable.", "The onsets share the error of HSE06's gap. In our three tests on gaps that end in an empty f level, HSE06 without spin–orbit coupling lay 0 to 1.1 eV above the measured optical gap.", "Coordinates of k are in the reciprocal axes of the conventional cell.", "The remaining notes are on the crystal's structure and ground state.", "Few compounds of Pa have been made, so a missing competing phase is likelier than usual.", "The gap in r²SCAN is typically 20 to 30% too narrow, by our tests."], "values": {"refractive_index_at_long_wavelengths": 3.24, "electronic_permittivity": 10.5, "refractive_index_at_589_nm": 4.45, "refractive_index_at_589_nm_by_polarisation": {"perpendicular to the ab plane": 4.04, "along a": 4.62, "along b": 4.69}, "birefringence_at_long_wavelengths": 0.185, "birefringence_at_589_nm": 0.647, "abbe_number": null, "onset_of_direct_absorption_at_1_per_μm_eV": 1.79, "onset_above_band_gap_eV": 0.33, "onset_of_direct_absorption_at_10_per_μm_eV": 1.9, "direct_absorption_at_589_nm_per_μm": 30, "efficiency_of_an_ideal_solar_cell_0.5_μm_thick_by_direct_absorption_percent": 22.3}, "structure": {"cell": {"a": 7.106, "b": 12.304, "c": 7.058, "beta": 109.64}, "sites": [["Ca", "2a", 0, 0, 0], ["Ca", "2d", 0, 0.5, 0.5], ["Ca", "4g", 0, 0.3373, 0], ["Pa", "4h", 0, 0.1675, 0.5], ["P", "4i", 0.2265, 0, 0.7319], ["P", "8j", 0.2473, 0.1757, 0.27]], "relaxed_in": "r²SCAN", "starting_structure": "a calculated one from the Alexandria database"}, "ground_state": {"method": "r²SCAN", "program": "dft", "energy_above_hull_meV_per_atom": 0, "magnetic_order": "none"}, "notes_on_the_results": {"notes": ["Every transition is moved up by 0.32 eV, which makes the least direct gap 1.64 eV, as in HSE06. The band gap in HSE06 is 1.47 eV, and without phonons nothing is absorbed between the two.", "The transition across r²SCAN's least direct gap, at the zone-boundary point k = (0.5, 0.5, −0.5), is weak: its Kane energy 2|p|²/m is 0.06 eV, as a mean over polarisations. The first transition at that point whose mean Kane energy is 1 eV or more lies 0.24 eV higher.", "Some polarisation reaches 1 per μm at 1.72 eV, and at 1.84 eV all of them do, a spread of 0.12 eV. The first polarisation lies nearly perpendicular to the ab plane and the last at 29° from a, 64° apart.", "Up to 9 eV, the mean ε₂, smoothed by 0.1 eV, has peaks of 16 at 2.3 eV, 9.8 at 3.7 eV and 8.3 at 6.8 eV.", "Light of 589 nm lies above the direct gap, so the index there is the real part of a complex one, which we haven't tested and which can change fast with the wavelength. The mean index doesn't rise from 656 nm to 486, where it is 4.74 and 3.17, so it has no Abbe number.", "Sunlight (AM1.5G) offers 30.2 mA/cm² above the band gap of 1.47 eV, of which a film 500 nm thick on a mirror, with no reflection at its front, absorbs 20.9 by direct transitions. With only the radiative loss of a perfect absorber with that gap, a film's efficiency would be 22.3%."]}, "run_times": {"this_property": ["HSE06 single point (12 atoms, 4×4×4 k-mesh): 81 s on 16 vCPUs (AMD EPYC).", "r²SCAN single point with independent-particle optics (12 atoms, 4×4×4 k-mesh, 146 bands, k·p interpolation between the k-points): 3.4 min on 4 vCPUs (Intel Xeon).", "r²SCAN single point with independent-particle optics (12 atoms, 4×4×4 k-mesh, 1 k-point for the optics, 63 empty bands): 62 s on 4 vCPUs (Intel Xeon).", "Together these used 39 vCPU-minutes."]}}